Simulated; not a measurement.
{"formula": "BaSiO3", "space_group": "P2_12_12_1", "property": "point defect", "of": {"defect": "Al on Si's site"}, "method": {"name": "HSE06 supercell at one k-point, with the atoms relaxed from where r²SCAN left them after a search in PBEsol, and corrected for its size, with r²SCAN's changes of energy in a larger supercell of 160 atoms", "program": "VASP 6.6.1, with our DFT code for the band gap and the permittivities, and pydefect 0.10.1 for the correction", "known_error": "Only two deep acceptors' levels were checked, which were 0.06 and 0.13 eV deeper than measured; those tests had no larger supercell and no relaxation in the hybrid."}, "notes": ["Charges from +1 to −1 were calculated, in a supercell of 80 atoms whose images lie 10.8 Å apart. There, at one mean-value k-point, away from Γ, VASP relaxed 20 defect structures with PBEsol, and then, with r²SCAN, the best at each charge that the defect held. A relaxation stops, often at its first step in the second functional, once it is predicted to gain under 4 meV more in the first or 8 meV in the second, and that gain is counted. One that runs out of steps may have up to 50 meV left. The size correction (after Kumagai and Oba) uses a static permittivity of 10.3 to 16.2 by axis.", "This Al has no valence electron left to give once the defect's charge is −1, so at +1 the further holes are on the host's atoms. Only the nearest neighbours are listed, so longer bonds may be left out.", "The remaining notes are on the crystal's structure and ground state.", "A real form can lie above another if it is made at high pressure or temperature. DFT can also misrank two forms, as r²SCAN puts rutile above anatase, and hcp Co above bcc.", "The gap in r²SCAN is typically 20 to 30% too narrow, by our tests."], "caution": "Some of these results are doubtful; see the notes after them.", "values": {"host_band_gap_eV": 6.39, "stable_charges": [1, 0, -1], "transition_levels": [{"charges": "+1/0", "above_valence_band_eV": 1.09, "below_conduction_band_eV": 5.3}, {"charges": "0/-1", "above_valence_band_eV": 1.32, "below_conduction_band_eV": 5.07}], "capture_of_a_carrier": {"charge_before": 0, "captures": "electron", "zero_phonon_line_eV": 5.07, "relaxation_energy_eV": 1.75, "mean_phonon_energy_meV": 51, "huang_rhys_factor": null, "classical_barrier_to_nonradiative_capture_eV": 1.58, "emission_peak_if_radiative_eV": 3.32, "emission_width_at_300_K_eV": 0.81}}, "structure": {"cell": {"a": 4.589, "b": 5.618, "c": 12.475}, "sites": [["Ba", "4a", 0.229, 0.1867, 0.1426], ["Si", "4a", 0.1759, 0.8004, 0.9266], ["O", "4a", 0.1771, 0.2794, 0.5434], ["O", "4a", 0.2408, 0.0762, 0.904], ["O", "4a", 0.2436, 0.6141, 0.8329]], "relaxed_in": "r²SCAN", "starting_structure": "a calculated one from the Materials Project"}, "ground_state": {"method": "r²SCAN", "program": "our DFT code", "energy_above_hull_meV_per_atom": 15, "magnetic_order": "none"}, "notes_on_the_results": {"notes": ["VASP then relaxed the perfect cell and three of the defect's structures in HSE06, on the same lattice. The perfect cell's atoms moved by up to 0.03 Å, which gained 0.03 eV, and the defect's structures were given the same moves beforehand. The valence-band top is the perfect cell's highest level, moved by r²SCAN's step from its k-point to the true top. The gap of 6.39 eV is HSE06's by our DFT code on r²SCAN's structure, plus the 0.01 eV by which relaxing widened it at the cell's k-point.", "With r²SCAN, VASP also relaxed the states that are stable or nearly so in a larger supercell, of 160 atoms whose images lie 14.5 Å apart, and corrected them likewise. That changed their energies by −0.17 eV at +1, −0.01 eV at 0 and −0.03 eV at −1. HSE06 wasn't run in that cell, and its energies at those charges are given the same changes. A still larger cell might move a level by up to as much again, either way.", "As the Fermi level rises through the gap, the defect's charge goes from +1 to 0, then −1. (+1/0) lies 1.09 eV above the valence-band top and 5.30 eV below the conduction-band bottom. (0/−1) lies 1.32 eV above the valence-band top and 5.07 eV below the conduction-band bottom.", "Counting from the valence-band top, the study from r²SCAN's energies, in HSE06's gap of 6.38 eV on r²SCAN's structure, has (+1/0) at 0.80 eV; (0/−1) at 1.44 eV.", "At a charge of −1, it has 4 O at 1.72 to 1.79 Å, where Si had 4 O at 1.60 to 1.66 Å. At a charge of 0, with one unpaired electron and 96% of the atoms' spin on two O, it has 4 O at 1.73 Å, where Si had 4 O at 1.60 to 1.66 Å, and one O atom has moved 0.8 Å off its site. At a charge of +1, it has 4 O at 1.69 to 1.76 Å, where Si had 4 O at 1.60 to 1.66 Å, and lies 0.3 Å off the site, and one O atom has moved 1.3 Å off its site, and two O have formed a bond of 1.55 Å.", "The defect's own relaxation in HSE06 gained 0.02 eV at +1, 0.02 eV at 0 and 0.01 eV at −1.", "At a charge of 0 the defect can capture an electron from the conduction-band bottom, which frees 5.07 eV. The atoms then move, by 9.9 amu^½ Å in mass-weighted distance, and give 1.75 eV to phonons, so the emission peaks at 3.32 eV. Of that relaxation, 0.45 eV is the correction for the cell's size, mostly for the ions' polarisation beyond it. The motion and its forces are only those within the cell. By the forces that set off that motion, the phonons' mean energy is 51 meV, and so the Huang–Rhys factor is 34. That makes the band 0.70 eV wide at half its height in the cold, and 0.81 eV at 300 K. The two states' parabolas cross 1.6 eV up, which is the classical barrier to capture without light. Any error in HSE06's gap passes into these energies. Stiff modes rule the phonons' mean energy, and far softer ones the atoms' motion, so that Huang–Rhys factor can't be trusted. In our one test, HSE06 put the emission of C in GaN 0.6 eV too low.", "The charge 0 is stable by only 0.11 eV, which is within this method's error, so it may not be stable at all. In the study in r²SCAN, the last hole at a charge of +1 is bound hardly more deeply, if at all, than one that traps itself in the perfect crystal, which gains 0.98 eV with its self-interaction avoided. So it may belong or pass to the host, and that charge may not be stable. HSE06 often makes so wide a gap too narrow, by a few tenths of an eV or, in the widest, by over 2 eV, so levels may lie further from one edge or both than is given, and one just inside the true gap may be missed.", "The remaining notes are on the crystal's structure and ground state.", "The crystal lies 15 meV per atom above another structure of this formula, one from the Materials Project in space group C2/c."]}, "run_times": {"this_property": ["Our DFT code, r²SCAN single point (20 atoms, 32 k-points): 8 s on 4 vCPUs (AMD EPYC 9R45).", "Our DFT code, HSE06 single point with band energies (20 atoms, 18 k-points, bands at 7 k-points): 71 s on 16 vCPUs (AMD EPYC 9R45).", "Our DFT code, r²SCAN single point with band energies (20 atoms, 64 k-points, bands at 4 k-points): 16 s on 4 vCPUs (Intel Xeon 6975P-C).", "Our DFT code, r²SCAN DFPT Γ-point phonons, permittivity and Born charges with their ground state (20 atoms, 32 k-points, further k-points of its own for the field's response): 47 s on 16 vCPUs (AMD EPYC).", "pydefect, finite-size charge corrections, 25 runs: 2 to 5 s each on 4 vCPUs, summing to 67 s.", "Its runs, timed or not, include those on the perfect crystal, and the semilocal search for the defect's structures."]}}